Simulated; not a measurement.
{"formula": "Li3FeRhO5", "space_group": "P-1", "property": "refractive index and optical absorption", "method": {"name": "r²SCAN+U by independent particles, moved to HSE06's gap, without excitons, local fields, phonons or spin–orbit coupling", "program": "dft", "known_error": "We have no test on magnets, and in our tests on 54 other crystals with direct gaps over 1.2 eV, it missed the refractive index measured below the gap by 3% on average."}, "notes": ["The onsets share the error of HSE06's gap. In our tests on 44 magnetic insulators of 3d metals, HSE06 missed the measured gap, mostly an edge of absorption, by 0.7 eV on average, and was usually too wide.", "The remaining notes are on the crystal's structure and ground state.", "r²SCAN+U can choose the wrong magnetic order, or give one to a crystal that really has none."], "caution": "Some of these results are doubtful; see the notes after them.", "values": {"refractive_index_at_long_wavelengths": 2.6, "electronic_permittivity": 6.78, "refractive_index_at_589_nm": 2.05, "refractive_index_at_589_nm_by_polarisation": {"at 39° from b": 1.67, "at 39° from a": 2.24, "at 44° from c": 2.44}, "birefringence_at_long_wavelengths": 0.591, "birefringence_at_589_nm": 0.771, "abbe_number": null, "onset_of_direct_absorption_at_1_per_μm_eV": 1.78, "onset_above_band_gap_eV": 0.03, "onset_of_direct_absorption_at_10_per_μm_eV": 1.79, "direct_absorption_at_589_nm_per_μm": 44, "efficiency_of_an_ideal_solar_cell_0.5_μm_thick_by_direct_absorption_percent": 26.6}, "structure": {"cell": {"a": 5.077, "b": 5.875, "c": 6.599, "alpha": 102.24, "beta": 97.5, "gamma": 106.66}, "sites": [["Li", "1a", 0, 0, 0], ["Li", "1c", 0, 0.5, 0], ["Li", "2i", 0.1987, 0.4033, 0.4002], ["Li", "2i", 0.3813, 0.7968, 0.811], ["Fe", "2i", 0.1946, 0.8931, 0.3904], ["Rh", "2i", 0.3975, 0.2994, 0.8021], ["O", "2i", 0.1008, 0.4329, 0.6971], ["O", "2i", 0.1006, 0.9561, 0.6939], ["O", "2i", 0.3099, 0.8498, 0.1156], ["O", "2i", 0.32, 0.3612, 0.0883], ["O", "2i", 0.4925, 0.2378, 0.5117]], "relaxed_in": "r²SCAN+U (U = 2.5 eV on Fe)", "starting_structure": "a guess, made by putting other elements into another crystal's structure, and relaxing or resizing it with learned potentials"}, "ground_state": {"method": "r²SCAN+U", "program": "dft", "energy_above_hull_meV_per_atom": 13, "magnetic_order": "antiferromagnetic"}, "notes_on_the_results": {"notes": ["Every transition is moved up by 1.33 eV, which makes the least direct gap 1.78 eV, as in HSE06. The band gap in HSE06 is 1.75 eV, and without phonons nothing is absorbed between the two.", "The transition across r²SCAN+U's least direct gap is weak: its Kane energy 2|p|²/m is 0.03 eV, as a mean over polarisations. No transition at that point up to 3.0 eV higher has a mean Kane energy of 1 eV. But absorption is strong just above that gap, so the transition across the least direct gap doesn't describe the edge.", "Up to 9 eV, the mean ε₂, smoothed by 0.1 eV, has peaks of 12 at 2.0 eV and 8.7 at 6.6 eV.", "Light of 589 nm lies above the direct gap, so the index there is the real part of a complex one, which we haven't tested and which can change fast with the wavelength. The mean index doesn't rise from 656 nm to 486, where it is 3.79 and 1.66, so it has no Abbe number.", "Sunlight (AM1.5G) offers 21.0 mA/cm² above the band gap of 1.75 eV, of which a film 500 nm thick on a mirror, with no reflection at its front, absorbs 19.9. With only the radiative loss of a perfect absorber with that gap, a film's efficiency would be 26.6%. That is as uncertain as the absorption near the edge.", "The shift exceeds the gap that it corrects, so the strength of the absorption near the edge is uncertain. Where that absorption is strong, the index is uncertain too, even at long wavelengths. In a magnet one shift for all transitions is crude, and those within an ion's own shell, which colour many such crystals, are missing.", "HSE06 can hold up moments and open a false gap in a compound of a 4d or 5d metal that is really a metal, as many ruthenates and molybdates are.", "The remaining notes are on the crystal's structure and ground state.", "The crystal has moments on Rh, which has no U, and in our tests on such compounds the gap in r²SCAN+U was typically a third of HSE06's.", "The ground state leaves out spin–orbit coupling, which is strong on Rh, and can change or remove the moments, and with them the order and any gap."]}, "run_times": {"this_property": ["HSE06 single point with band energies (40 atoms, 24 k-points, bands at 5 k-points, spin-polarised): 4.6 min on 16 vCPUs (Intel Xeon).", "r²SCAN+U single point with independent-particle optics (40 atoms, 120 k-points, 60-point k-mesh for the optics, 276 bands, k·p interpolation between the k-points, spin-polarised): 2.0 min on 16 vCPUs (AMD EPYC).", "r²SCAN+U single point with independent-particle optics (40 atoms, 120 k-points, 1 k-point for the optics, 84 empty bands, spin-polarised): 3.4 min on 16 vCPUs (Intel Xeon).", "Together these used 2.7 vCPU-hours."]}}